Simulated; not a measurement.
{"formula": "Rb2CoBr4", "space_group": "Pnma", "property": "orbital make-up of the electronic states", "method": {"name": "r²SCAN+U+rVV10 (U = 2.3 eV on Co), with Löwdin's projections of the states", "program": "our DFT code", "known_error": "In our tests on eleven compounds of Cr to Ni, VASP's U, which acts on other orbitals than our DFT code's, gave the d states 1 to 9 points more of the valence edge, in one made the lowest empty state another band's, and moved the d states' centre up by up to 0.4 eV and the anion's p down by up to 0.6 in the five where those were compared, while another choice of orbitals often changes a share by 10 to 60% of itself."}, "notes": ["Our DFT code projects the states on free atoms' orbitals, made orthogonal by Löwdin's method, and our own script averages over energy, so counts and shares are approximate.", "A shell's centre is the mean energy of the middle 80% of its filled states, over all its element's atoms, and its marks are the means around their 10% and 90% points. Its count includes its share of the bonds, so a formally empty shell has one too.", "Energies are from the valence-band top, and states are counted down to −12 eV, or −17 for Rb 4p and Br 4p. A shell may have gaps between its marks, so its centre is a mean and needn't be a level. Weight in a distant band can pull a mark far out, and the centre too.", "The U lowers the filled states of the shell that it acts on and raises the empty ones, so these figures depend on its size.", "The shares of the highest filled and the lowest empty state are means over any states that are degenerate with them. Those within 0.3 eV can differ, since a flatter band nearby can outweigh that state.", "The rest of the states lies in shells that aren't named, such as most elements' outer s, or in no orbital, as between the atoms. Most metals' empty p shells aren't projected on, so their neighbours' counts and shares take in part of that weight.", "These states are calculated without spin–orbit coupling, which would split Br 4p and Rb 4p.", "The remaining notes are on the crystal's structure and ground state.", "In our tests on five chlorides and bromides, the gap in r²SCAN with a U was up to 1.5 eV too narrow.", "r²SCAN+U+rVV10 can choose the wrong magnetic order, or give one to a crystal that really has none."], "caution": "The crystal's structure or ground state is in some doubt; see the notes after the results.", "structure": {"cell": {"a": 9.687, "b": 7.48, "c": 13.16}, "sites": [["Rb", "4c", 0.0201, 0.25, 0.1704], ["Rb", "4c", 0.3766, 0.25, 0.9149], ["Co", "4c", 0.2744, 0.25, 0.5753], ["Br", "4c", 0.0217, 0.25, 0.9076], ["Br", "4c", 0.184, 0.25, 0.4046], ["Br", "8d", 0.1751, 0.508, 0.6544]], "relaxed_in": "r²SCAN+U+rVV10 (U = 2.3 eV on Co)", "starting_structure": "a calculated one from the Materials Project"}, "values": {"filled_shells": {"Rb 4p": {"electrons_per_atom": 6.0, "centre_eV": -9.38, "lower_mark_eV": -9.6, "upper_mark_eV": -9.2}, "Co 3d": {"electrons_per_atom": 7.3, "centre_eV": -3.0, "lower_mark_eV": -4.5, "upper_mark_eV": -0.4}, "Br 4p": {"electrons_per_atom": 5.7, "centre_eV": -1.31, "lower_mark_eV": -2.9, "upper_mark_eV": -0.3}}, "shares_within_0.3_eV_of_the_valence_band_top_percent": {"Br 4p": 76, "Co 3d": 23, "the rest": 1}, "shares_within_0.3_eV_of_the_conduction_band_bottom_percent": {"Co 3d": 84, "Br 4p": 11, "the rest": 6}, "shares_of_the_highest_filled_state_percent": {"Br 4p": 74, "Co 3d": 25, "the rest": 1}, "shares_of_the_lowest_empty_state_percent": {"Co 3d": 84, "Br 4p": 10, "the rest": 7}}, "ground_state": {"method": "r²SCAN+U+rVV10", "program": "our DFT code", "energy_above_hull_meV_per_atom": 0, "magnetic_order": "antiferromagnetic"}, "notes_on_the_results": {"notes": ["The highest energy at which Rb 4p holds most of the states is −9.15 eV, and the next band begins 4.60 eV above that.", "The remaining notes are on the crystal's structure and ground state.", "The electrons with a U may settle in several states, and this is the lowest that a search found in this cell."]}, "run_times": {"this_property": ["Our DFT code, r²SCAN+U+rVV10 single point with density of states (56 atoms, 3×3×3 k-mesh, 120-point k-mesh for the density of states, spin-polarised): 20 min on 16 vCPUs (AMD EPYC)."]}}